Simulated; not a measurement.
{"formula": "PbAl2Cl8", "space_group": "C2/c", "property": "effective masses", "method": {"name": "r²SCAN+rVV10 without spin–orbit coupling or phonons, as the bare bands' conductivity masses, averaged over each edge's carriers at 300 K", "program": "The DFT code and BoltzTraP2 26.3.1"}, "notes": ["A carrier's mass is the harmonic mean over directions.", "The distance to the next band is the least at one k-point, among the states within 0.1 eV of the edge.", "Spin–orbit coupling on its heavy atoms can change the masses markedly.", "Coordinates of k are in the reciprocal axes of the conventional cell.", "The remaining notes are on the crystal's structure and ground state.", "Without spin–orbit coupling, the gap in r²SCAN+rVV10 of a halide of Tl or Pb is typically about 10% too narrow.", "With spin–orbit coupling a gap in r²SCAN+rVV10 is usually too narrow, so it needn't be nearer the real one than the gap without."], "caution": "Some of these results are doubtful; see the notes after them.", "structure": {"cell": {"a": 16.411, "b": 8.975, "c": 11.045, "beta": 132.28}, "sites": [["Pb", "4e", 0, 0.0351, 0.25], ["Al", "8f", 0.0983, 0.2678, 0.0532], ["Cl", "8f", 0.0676, 0.1732, 0.6205], ["Cl", "8f", 0.1499, 0.2552, 0.2913], ["Cl", "8f", 0.111, 0.4821, -0.0073], ["Cl", "8f", 0.1933, 0.1063, 0.0454]], "relaxed_in": "r²SCAN+rVV10", "starting_structure": "a calculated one from the Alexandria database"}, "values": {"electron_mass_mₑ": 2.7, "electron_masses_by_direction_mₑ": {"at 2° from c": 1.6, "at 2° from the normal to the bc plane": 3.3, "along b": 5.0}, "electron_density_of_states_mass_mₑ": 3.7, "effective_density_of_conduction_states_at_300_K_per_cm3": 1.8e+20, "conduction_bottom_at": "near k = (1.02, 0, −0.24)", "distance_to_the_next_conduction_band_eV": 0.0, "hole_mass_mₑ": 5.6, "hole_masses_by_direction_mₑ": {"along b": 3.4, "at 13° from c": 5.8, "at 13° from the normal to the bc plane": 13}, "hole_density_of_states_mass_mₑ": 5.7, "effective_density_of_valence_states_at_300_K_per_cm3": 3.4e+20, "valence_top_at": "near k = (1.02, 0, −0.24)", "distance_to_the_next_valence_band_eV": 0.0}, "ground_state": {"method": "r²SCAN+rVV10", "program": "dft", "energy_above_hull_meV_per_atom": 20, "magnetic_order": "none"}, "notes_on_the_results": {"notes": ["The remaining notes are on the crystal's structure and ground state.", "The crystal's relaxation moved far from the starting structure.", "Started from a learned potential's guess instead, DFT relaxes the crystal into another form, with space group C2/c and 28.29 Å³ per atom, which is 16 meV per atom lower.", "The crystal lies 20 meV per atom above another structure of this formula, one built by analogy with a form of SrAl₂Cl₈, in space group P2/c."], "on_the_method": {"known_error": "We have no test on bands as narrow as its holes', whose masses depend strongly on the functional, and whose real carriers often hop as small polarons."}}, "run_times": {"this_property": ["r²SCAN+rVV10 single point with band energies, 6 runs (22 atoms, 18 k-points): from 6 s (bands at 32 k-points) to 40 s (bands at 208 k-points) on 16 vCPUs, summing to 2.4 min.", "r²SCAN+rVV10 single point with band energies (22 atoms, 18 k-points, bands at 2 k-points): 22 s on 4 vCPUs (Intel Xeon).", "BoltzTraP2, band interpolation and Boltzmann transport (22 atoms, 13 bands, 567 irreducible k-points): 17 s on 4 vCPUs (Intel Xeon).", "Together these used 40 vCPU-minutes."]}}